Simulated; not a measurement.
{"formula": "YPd3", "space_group": "Pm-3m", "property": "relaxed structure and ground state", "method": {"name": "PBEsol", "program": "VASP 6.6.1", "in_general": "The crystal is relaxed with density functional theory in VASP, a plane-wave PAW code, using PBEsol, a GGA functional, with spin. DFT starts from a learned potential's guess (PET-MAD or PET-OMat) where that lies near the starting structure, and from the starting structure too where the guess goes far. A few collinear magnetic orders are tried wherever a moment survives, and the relaxation keeps the starting symmetry unless such an order lowers it. All this is at 0 K, for perfectly ordered crystals, without zero-point energy, spin–orbit coupling, a Hubbard U or long-range dispersion forces. VASP gives the energies, forces and stresses, and our own optimiser moves the atoms and the cell, with the stress corrected for the finite cutoff."}, "structure": {"cell": {"a": 4.058}, "sites": [["Y", "1a", 0, 0, 0], ["Pd", "3c", 0, 0.5, 0.5]], "relaxed_in": "PBEsol", "starting_structure": "a measured one from the Crystallography Open Database", "before_relaxation": {"space_group": "Pm-3m", "cell": {"a": 4.068}, "sites": [["Y", "1a", 0, 0, 0], ["Pd", "3c", 0, 0.5, 0.5]]}}, "values": {"volume_Å3_per_atom": 16.7, "density_g_per_cm3": 10.14, "formation_energy_eV_per_atom": -0.868, "band_gap_eV": 0.0, "magnetic_order": "none"}, "measured": ["Measured at an unlisted temperature: a = 4.068 Å (Loebich and Raub, Journal of the Less-Common Metals 30, 47, 1973; COD 1522384). The relaxed volume is 0.7% smaller."], "notes_on_the_results": {"notes": ["Relaxed YPd₃: space group Pm-3m, 4 atoms in the primitive cell, 16.70 Å³ per atom, 10.14 g/cm³", "Neighbours: Y has 12 Pd at 2.87 Å [cuboctahedron]. Pd has 4 Y at 2.87 Å and 8 Pd at 2.87 Å [cuboctahedron].", "Formation energy: −0.868 eV per atom, from hcp Y (space group P6_3/mmc) and fcc Pd (space group Fm-3m, ferromagnetic in PBEsol, unlike the real metal).", "Magnetism: no moments. No lower state came from starting with parallel spins.", "Band gap (PBEsol): none, so it is a metal. The density of states at the Fermi level, averaged over about 0.1 eV, is 0.52 per eV per atom."]}, "run_times": {"this_calculation": ["VASP, PBEsol single point, 3 runs (4 atoms, light settings): from 17 s (500 k-points) to 27 s (500 k-points, spin-polarised) on 16 vCPUs (AMD EPYC), summing to 65 s.", "The learned potential PET-OMat, finite-difference Hessian to precondition DFT's relaxation, 2 runs (4 atoms): 7 to 10 s each on 4 vCPUs (AMD EPYC).", "VASP, PBEsol relaxation, 2 runs (4 atoms, 3 steps): 43 s (250 k-points) and 79 s (13×13×13 k-mesh) on 16 vCPUs (AMD EPYC).", "VASP, PBEsol single point with band energies (4 atoms, 686 k-points, bands at 78 k-points): 28 s on 16 vCPUs (AMD EPYC).", "Together these used 58 vCPU-minutes."]}}